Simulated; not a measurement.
{"material": "amorphous Ge₁₉Se₈₁", "family": "selector and phase-change alloys", "design": {"base": "Se", "second": "Ge", "second_percent": 19, "third": null, "third_percent": 0, "fourth": null, "fourth_percent": 0}, "nominal_atomic_percent": {"Ge": 19.0, "Se": 81.0}, "method": "One cell of this glass, which learned potentials quenched from the melt and DFT then relaxed. One cell's values scatter about the glass's. The melts were cooled under a load, which was chosen to bring six trial glasses near their measured densities. So fast a quench leaves more disorder than a real glass has, and the composition may really crystallise or unmix. VASP then calculated the cells in r²SCAN+rVV10 at one k-point, without spin. A cell counts as relaxed if no force is over 0.15 eV/Å. A learned potential proposes how the ions follow a strain or a field, and directions in which it slides are pinned. That can leave one cell's modulus a fifth too high. The moduli are Voigt's averages, an upper bound. Neighbours are counted within 0.4 Å of the sum of their covalent radii but not across four-membered rings, and their means are over the atoms. The mean bond length averages each kind of bond's median. The formation energy is from the elements' crystals and molecules, whose runs had their own cutoff and k-meshes, with no correction. The electrons' responses are plain r²SCAN's. The spectrum is of independent electrons on a finer mesh, with the empty bands raised by HSE06's shift. Tauc's line is fitted where α is 100,000 to 400,000 per cm. The index is at 1550 nm, from that spectrum alone. The index leaves out the defects' absorption, below the Tauc gap or under 0.25 eV in r²SCAN. A nearly gapless cell's index can be a fifth from the others'.", "check_against_measurements": {"summary": "Against measurements on chalcogenide films and glasses, this method's mean error, and its root-mean-square error in a change, were: density 3% low and 4% (32 cases, and 1 with no value); Young's modulus 14% low and 20% (32 cases); index 7% high and 11% (18 cases); dielectric constant κ 4% high and 24% (8 cases, and 2 with no value); Tauc gap 22% low and 29% (27 cases). Over amorphous materials of all sorts, they were 1% high and 2% for 50 bond lengths, and 1% high and 13% for 53 coordination numbers. Between like materials the Tauc gap did no better than predicting no change. There were too few cases to judge dielectric constant κ. No formation energy or thermal conductivity was compared.", "properties": {"density": {"bar": "met", "least_change_taken_as_resolved": "10%"}, "Young's modulus": {"bar": "missed, with an error in a change of 20%, against a bar of 13% and 44% for predicting no change", "least_change_taken_as_resolved": "22%"}, "refractive index": {"bar": "missed, with an error in a change of 11%, against a bar of 3.5% and 22% for predicting no change", "least_change_taken_as_resolved": "13%"}, "mean bond length": {"bar": "missed, with an error in a change of 2.7% among films, against a bar of 2% and 22% for predicting no change", "least_change_taken_as_resolved": "4%"}, "mean coordination number": {"bar": "missed, with an error in a change of 13% (15% among films), against a bar of 10% and 69% for predicting no change", "least_change_taken_as_resolved": "17%"}}, "failed": {"Tauc gap, between like materials": "an error in a change of 29%, against a bar of 9% and 24% for predicting no change"}}, "atoms_in_the_cell": {"Ge": 19, "Se": 81}, "density_g_per_cm3": 4.208, "youngs_modulus_gpa": 12.548, "mean_coordination": 2.38, "mean_bond_length_angstrom": 2.375, "formation_energy_ev_per_atom": -0.097, "bulk_modulus_gpa": 10.244, "shear_modulus_gpa": 4.842, "failures": [], "structure_from_the_learned_potential": {"cubic_cell_side_angstrom": 14.583, "positions_angstrom": {"Ge": [[2.495, 13.326, 0.348], [5.231, 14.119, 12.981], [0.146, 0.175, 1.388], [12.974, 0.28, 7.524], [8.115, 13.604, 0.19], [11.594, 9.373, 12.21], [1.143, 8.105, 0.23], [0.977, 5.267, 6.95], [13.869, 0.842, 11.126], [13.031, 7.502, 7.449], [4.107, 7.701, 13.503], [6.947, 6.145, 9.144], [10.923, 5.741, 13.196], [12.551, 2.718, 14.041], [10.199, 10.787, 0.081], [7.523, 6.806, 12.793], [5.763, 9.204, 7.365], [7.243, 13.197, 9.18], [11.774, 13.978, 4.946]], "Se": [[9.31, 6.994, 14.341], [14.57, 7.475, 9.263], [12.558, 10.522, 10.343], [11.463, 12.591, 10.622], [10.085, 3.347, 3.743], [3.46, 12.547, 12.962], [5.064, 0.886, 11.056], [7.895, 10.941, 9.661], [14.295, 2.779, 12.473], [12.604, 1.54, 5.546], [12.282, 4.893, 0.341], [0.213, 12.694, 0.229], [9.337, 10.103, 12.537], [3.545, 12.506, 2.345], [13.405, 12.578, 3.852], [5.79, 8.658, 5.036], [10.813, 7.627, 8.24], [0.823, 6.481, 3.044], [3.679, 7.801, 4.76], [1.607, 2.441, 4.734], [9.159, 1.559, 8.607], [6.181, 8.726, 13.103], [1.021, 4.724, 1.451], [10.57, 8.149, 2.591], [12.427, 10.032, 14.36], [12.747, 1.441, 1.459], [10.082, 4.005, 11.762], [12.777, 13.632, 12.259], [8.688, 0.102, 10.425], [1.278, 5.835, 13.942], [2.762, 4.421, 9.955], [11.394, 10.172, 5.668], [8.831, 4.347, 2.041], [7.098, 1.313, 7.537], [5.068, 7.561, 8.938], [0.599, 14.099, 3.639], [3.339, 8.581, 0.978], [10.42, 13.147, 0.175], [7.945, 5.98, 6.964], [2.408, 4.617, 5.147], [3.325, 1.143, 5.666], [8.612, 6.909, 10.667], [4.168, 5.31, 13.459], [4.013, 10.795, 7.807], [6.514, 4.823, 13.547], [7.975, 10.076, 7.501], [0.609, 14.072, 7.217], [5.193, 1.464, 4.292], [10.26, 8.269, 4.888], [6.161, 3.415, 5.176], [5.385, 0.947, 0.33], [2.164, 1.118, 0.583], [9.121, 9.978, 2.051], [4.915, 13.553, 9.722], [2.512, 8.266, 11.751], [11.374, 13.147, 7.149], [7.15, 12.705, 12.8], [7.381, 13.654, 6.849], [4.516, 3.633, 8.498], [3.674, 11.419, 5.558], [13.583, 9.408, 6.1], [9.963, 14.224, 3.446], [0.946, 13.051, 9.283], [0.981, 3.655, 8.716], [5.521, 5.004, 3.527], [13.293, 5.44, 6.273], [1.521, 0.327, 10.593], [7.59, 6.012, 3.121], [1.702, 7.427, 7.631], [12.537, 1.717, 9.339], [12.236, 7.135, 11.761], [0.869, 9.506, 12.912], [2.25, 9.836, 4.718], [10.488, 2.065, 13.059], [8.897, 1.452, 4.464], [10.089, 5.436, 7.651], [7.703, 1.353, 0.062], [6.244, 4.035, 9.988], [14.06, 8.048, 1.88], [7.245, 12.576, 2.186], [5.375, 11.334, 1.503]]}}, "structure_relaxed_by_dft": {"cubic_cell_side_angstrom": 14.532, "positions_angstrom": {"Ge": [[2.615, 13.168, 0.449], [5.343, 14.004, 13.043], [0.249, 0.089, 1.572], [12.905, 0.002, 7.582], [8.256, 13.515, 0.203], [11.632, 9.135, 12.043], [1.288, 8.623, 0.368], [0.966, 5.413, 6.715], [14.014, 0.667, 11.123], [12.858, 7.451, 7.311], [4.108, 7.897, 13.106], [6.827, 5.867, 9.064], [10.783, 5.475, 13.161], [12.546, 2.451, 14.001], [10.337, 10.714, 14.463], [7.428, 6.744, 12.659], [5.606, 9.03, 7.431], [7.299, 13.013, 9.11], [11.638, 13.864, 4.95]], "Se": [[9.146, 6.743, 14.307], [14.305, 7.316, 9.193], [12.574, 10.276, 10.136], [11.605, 12.373, 10.611], [10.043, 3.429, 4.106], [3.55, 12.449, 12.962], [5.21, 0.82, 11.111], [8.08, 10.765, 9.472], [14.361, 2.585, 12.517], [12.578, 1.389, 5.672], [12.077, 4.579, 0.4], [0.307, 12.562, 0.379], [9.408, 9.916, 12.404], [3.67, 12.183, 2.373], [13.225, 12.443, 3.796], [5.368, 8.77, 5.045], [10.645, 7.463, 8.128], [14.349, 7.56, 3.483], [3.12, 8.37, 4.772], [1.612, 2.906, 4.279], [9.151, 1.464, 8.471], [6.26, 8.797, 12.733], [0.964, 5.949, 2.185], [11.119, 8.297, 2.356], [12.512, 9.816, 14.156], [12.807, 1.371, 1.579], [10.042, 3.69, 11.729], [13.156, 13.237, 12.185], [8.751, 14.518, 10.312], [0.203, 6.554, 0.033], [2.526, 4.231, 9.745], [11.106, 9.991, 5.613], [9.152, 4.609, 2.276], [7.039, 1.256, 7.513], [4.916, 7.245, 8.858], [0.546, 13.885, 3.823], [3.608, 8.426, 0.803], [10.568, 13.081, 0.039], [7.831, 5.695, 6.895], [2.49, 4.997, 4.946], [2.957, 1.358, 5.394], [8.562, 6.559, 10.566], [4.036, 5.586, 12.557], [4.102, 10.659, 8.31], [6.082, 5.003, 13.542], [7.848, 9.856, 7.335], [0.575, 13.681, 7.216], [4.984, 1.331, 4.192], [10.39, 8.001, 4.547], [5.962, 3.304, 4.943], [5.502, 0.817, 0.489], [2.283, 1.008, 0.779], [9.347, 9.887, 1.916], [5.009, 13.409, 9.812], [2.469, 8.669, 11.545], [11.193, 12.931, 7.119], [7.251, 12.572, 12.801], [7.249, 13.538, 6.781], [4.369, 3.329, 8.465], [3.812, 11.736, 6.208], [13.35, 9.498, 6.125], [9.936, 14.278, 3.357], [1.165, 12.88, 9.33], [0.856, 3.604, 8.283], [5.506, 4.754, 3.082], [13.235, 5.53, 5.928], [1.715, 0.353, 10.417], [7.473, 5.975, 3.202], [1.55, 7.542, 7.622], [12.503, 1.417, 9.427], [12.079, 6.817, 11.646], [1.028, 9.95, 12.917], [2.078, 10.578, 5.298], [10.526, 1.723, 12.973], [8.773, 1.478, 4.417], [10.002, 5.247, 7.613], [7.792, 1.319, 0.1], [6.135, 3.744, 9.904], [0.41, 9.621, 2.339], [7.356, 12.489, 2.196], [5.553, 11.164, 1.46]]}}, "run_times": ["melt and quench on a learned NEP in LAMMPS, and an anneal on PET-MAD-S 1.6, 6 runs (100 atoms): 662 to 1,177 s each on 4 vCPUs (AMD EPYC, Intel Xeon).", "r²SCAN+rVV10 relaxation in VASP, 6 runs (100 atoms): 343 to 1,573 s each on 16 vCPUs (AMD EPYC, Intel Xeon).", "r²SCAN response to a field in VASP, 4 runs (100 atoms): 1,077 to 2,618 s each on 16 vCPUs (AMD EPYC, Intel Xeon).", "r²SCAN+rVV10 force constants in VASP, 4 runs (100 atoms): 422 to 824 s each on 16 vCPUs (AMD EPYC, Intel Xeon).", "r²SCAN+rVV10 elastic constants in VASP, 6 runs (100 atoms): 700 to 1,347 s each on 16 vCPUs (AMD EPYC, Intel Xeon).", "HSE06 levels in VASP, 4 runs (100 atoms): 149 to 388 s each on 16 vCPUs (AMD EPYC, Intel Xeon).", "r²SCAN optical spectrum in VASP, 4 runs (100 atoms): 370 to 726 s each on 16 vCPUs (AMD EPYC, Intel Xeon)."]}